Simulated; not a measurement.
{"formula": "La2CoAuN", "space_group": "P4/mmm", "property": "plasma frequency and Fermi velocity", "method": {"name": "r²SCAN", "program": "The DFT code and BoltzTraP2 26.3.1", "known_error": "In our tests on 28 metals, its plasma frequencies missed the measured ones by 13% in the median and were mostly too high, most of all in the magnets Fe and FeSn, at 1.7 and 2.6 times the measured."}, "notes": ["BoltzTraP2 interpolated the bands from 183 irreducible k-points. The sums over the Fermi surface are at 300 K, without spin–orbit coupling, averaged over magnetic domains. The plasma frequency is Drude's, unscreened. All electrons are taken to have one mean free path λ, which isn't calculated. Correlations that make electrons heavier are left out.", "These are the figures of the magnetic order that is given, and can change much with that order.", "The remaining notes are on the crystal's structure and ground state.", "r²SCAN can give a metal moments that are too large, or that the real one lacks, and can choose the wrong order.", "r²SCAN puts the magnetic metals Cr, Fe and Co too low in energy beside many of their compounds, so this crystal's energy above the hull may be too high."], "structure": {"cell": {"a": 5.272, "c": 3.682}, "sites": [["La", "2e", 0, 0.5, 0.5], ["Co", "1a", 0, 0, 0], ["Au", "1c", 0.5, 0.5, 0], ["N", "1b", 0, 0, 0.5]], "relaxed_in": "r²SCAN", "starting_structure": "a calculated one from the Alexandria database"}, "values": {"plasma_frequency_eV": 3.38, "rms_fermi_velocity_1e5_m_per_s": 4.07, "resistivity_times_mean_free_path_1e-16_ohm_m2": 18.8, "lowest_plasma_frequency_eV": 3.08, "highest_plasma_frequency_eV": 3.9, "resistivity_times_mean_free_path_along_best_axis_1e-16_ohm_m2": 13.9, "resistivity_times_mean_free_path_along_worst_axis_1e-16_ohm_m2": 22.8}, "ground_state": {"method": "r²SCAN", "program": "dft", "energy_above_hull_meV_per_atom": 109, "magnetic_order": "antiferromagnetic"}, "notes_on_the_results": {"notes": ["The plasma frequency is 3.08 eV in the ab plane and 3.90 along c, with a root mean square of 3.38. On their own k-mesh, these sums have 0.54 states per eV and atom at the Fermi level.", "The resistivity times λ is 22.8 × 10⁻¹⁶ Ω m² in the ab plane and 13.9 along c, with a harmonic mean of 18.8."]}, "run_times": {"this_property": ["r²SCAN single point with band energies, 3 runs (10 atoms, 420 k-points, spin-polarised): from 24 s (bands at 183 k-points) to 43 s (bands at 320 k-points) on 16 vCPUs (AMD EPYC), summing to 92 s.", "BoltzTraP2, band interpolation and Boltzmann transport, 2 runs (10 atoms, 14 bands): 4 s (80 irreducible k-points) and 6 s (183 irreducible k-points) on 4 vCPUs (AMD EPYC).", "Together these used 25 vCPU-minutes."]}}